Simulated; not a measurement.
{"step": "CH3CHCH* → CH3CCH* + H*", "face": "Mo₅Si₃(110)", "about": "Part of a network of reactions for the thermal atomic layer deposition of Mo5Si3 on itself. The slab was cut from the crystal at rev-vdW-DF2's lattice (a = 9.661, c = 4.905 Å), and is 6.8 Å thick, with its lowest 39% of atoms held and Si outermost. In rev-vdW-DF2 it had the lowest surface energy of 18 endings of 3 low-index faces that aren't polar, each in its smallest cell, at chemical potentials midway between those of the film's equilibria with its two neighbouring solids. In rev-vdW-DF2's tests of this slab with Cl, CO and an adatom, a finer k-mesh than the energies' moved an energy of adsorption by up to 0.01 eV (0.7%), a wider cell (where the site was the same) by 0.010 eV (0.5%), and more held layers by 0.11 eV (5.8%), where the percentages are of those energies' mean size.", "method": "Plane-wave PAW DFT in our DFT code. rev-vdW-DF2 made the structures and vibrations, from starts that learned potentials proposed, and r²SCAN+rVV10, optB88-vdW and RPBE are single points on those structures. optB88-vdW is close kin to rev-vdW-DF2, so their agreement shows little, and RPBE has no dispersion, so it binds large fragments too weakly. A star marks what is adsorbed. Each fragment is alone in its cell on a clean face, where a film that grows is crowded and rough. Energies are electronic, with no zero-point energy unless they say so. The slab is Mo30Si24, with its lowest 21 atoms held, in a cell of 1.01 nm² by 25 Å, with a dipole correction. Its k-mesh is 2×2 shifted for structures and 3×3 for energies, which are extrapolated from a Gaussian smearing of 0.2 eV. Each energy had a search for lower electronic states. rev-vdW-DF2's also tested for a magnet, and the other methods have spin only where it found one. Wavenumbers are with the slab held still, so by the reduced mass the stretch of a bond to one of its atoms is too low, by up to about half where that atom is much the lighter. Reactants and products are each at their lowest found, and apart, from runs that aren't among those timed here. Atoms count as bonded within 1.22 times the sum of their covalent radii plus 0.1 Å, and hollows of different stacking aren't told apart.", "search": "The learned potential PET-MAD began 18 scans and 40 guesses with the bonds half made, and refined the lowest, which it also tried at 24 other places. Another learned potential climbed from 32 copies of the lowest tops. DFT tried 4 of the lowest paths, and a lower one may exist. Moves between sites and conformers are taken to be faster than the step. One calculator jumped between all these structures, which is the likely cause of any warning on its trajectory's energy.", "known_errors": ["Against 15 barriers of small molecules on Ru, Rh, Ir and NiAl, derived from measurements (three are those of functionals that match molecular beams, one of them RPBE), the mean absolute error was 0.41 eV (46% of the mean size) in rev-vdW-DF2, 0.50 (55%) in r²SCAN+rVV10, 0.35 (39%) in optB88-vdW and 0.16 (18%) in RPBE. On average rev-vdW-DF2 put the 7 from the gas 0.56 eV (77%) too low, the 5 splittings on the surface 0.29 eV (31%) too low and the 3 recombinations 0.28 eV (22%) too high. In rev-vdW-DF2, 29 differences between them of over 0.2 eV (0.87 on average) were 58% off, and 86% had the right sign. So rev-vdW-DF2 missed our pass mark (0.2 eV and 25%, with differences under 50% off and 85% right in sign). RPBE met it. Trends between faces are barely tested. No measured case had a halogen, a precursor or a large ligand, or was on Mo or a silicide.", "A random 162 steps were searched again on PET-MAD alone, about three times as hard and from another seed. In rev-vdW-DF2 its top was over 0.1 eV lower (about 14% of a typical barrier) in 24, and that much higher in 11. Only 10 of the lower ones were converged saddles that lead to the products, and those were at most 0.5 eV lower.", "As a test of the program alone, VASP made r²SCAN+rVV10 single points on the same structures for 1099 steps of smaller fragments without spin. Its barriers differed from our DFT code's by a mean 0.004 eV (0.6% of their mean size), and by at most 0.03."], "outcome": "The top is a saddle that was converged on DFT's forces, with a negative curvature along its mode. DFT relaxations from its two sides gave the structures before and after it. Those could stop at 0.05 eV/Å, so either may be a shelf and no true minimum.", "top_above_the_reactants_eV": {"rev-vdW-DF2": 0.62, "r²SCAN+rVV10": 0.63, "optB88-vdW": 0.72, "RPBE": 0.81, "range": "0.19 eV, 27% of their mean size (0.10 eV without RPBE)"}, "reaction_energy_eV": {"rev-vdW-DF2": -0.42, "r²SCAN+rVV10": -0.54, "optB88-vdW": -0.39, "RPBE": -0.33, "range": "0.21 eV, 50% of their mean size (0.15 eV without RPBE)", "signs": "agree"}, "rates": {"about": "By transition-state theory, at kT/h over the highest in free energy of the top and the two sides, with no tunnelling, diffusion or count of equivalent paths. Where two fragments meet, a constant is per site, and is to be multiplied by both coverages. The adsorbate's atoms vibrate harmonically on a rigid slab, with imaginary modes and those under 50 cm⁻¹ raised to that, which understates the entropy of what is loosely bound.", "°C": [200, 300, 400], "forward": {"rev-vdW-DF2_zero_point_change_to_the_top_eV": -0.15, "rev-vdW-DF2_prefactor_over_the_top_at_300_°C_per_s": "3.3e+12", "log10_rate_constant_per_s": {"rev-vdW-DF2": [7.5, 8.4, 9.0], "r²SCAN+rVV10": [7.4, 8.3, 9.0], "optB88-vdW": [6.4, 7.5, 8.3], "RPBE": [5.4, 6.7, 7.6], "range": [2.1, 1.7, 1.4], "range_without_RPBE": [1.1, 0.9, 0.7]}}, "backward": {"rev-vdW-DF2_zero_point_change_to_the_top_eV": -0.05, "rev-vdW-DF2_prefactor_over_the_top_at_300_°C_per_s": "1.1e+13", "log10_rate_constant_per_s": {"rev-vdW-DF2": [2.4, 4.3, 5.7], "r²SCAN+rVV10": [1.1, 3.2, 4.7], "optB88-vdW": [1.7, 3.7, 5.2], "RPBE": [1.4, 3.5, 4.9], "range": [1.3, 1.1, 1.0], "range_without_RPBE": [1.3, 1.1, 1.0]}}}, "in_rev-vdW-DF2": {"apart": {"CH3CHCH*": "C to 2 Mo; C to 1 Mo", "CH3CCH*": "C to 1 Mo and 1 Si (×2)", "H*": "H to 2 Mo"}, "along_the_path": {"before": {"eV_against_the_top_on_the_structures_mesh": -0.29, "parting_C3–H4_Å": 1.17, "bonded": "C to 1 Mo and 1 Si; C to 2 Mo; H to 1 Mo"}, "top": {"eV_against_the_top_on_the_structures_mesh": 0.0, "parting_C3–H4_Å": 1.58, "bonded": "C to 1 Mo and 1 Si; C to 2 Mo; H to 1 Mo"}, "after": {"eV_against_the_top_on_the_structures_mesh": -0.12, "parting_C3–H4_Å": 2.08, "bonded": "C to 1 Mo and 1 Si; C to 2 Mo; H to 1 Mo and 1 Si"}}, "at_the_top": {"bonds_to_the_slab_Å": {"C1–Si(s)": [1.9], "C1–Mo(s)": [2.33], "C3–Mo(s)": [2.18, 2.33], "H4–Mo(s)": [1.8]}, "own_bonds_Å": {"C1–H2": 1.1, "C1–C3": 1.4, "C3–C5": 1.51, "C5–H6": 1.1, "C5–H7": 1.1, "C5–H8": 1.1}, "bader_charge_e": -1.24, "bader_charges_e": {"C1": -0.82, "H2": 0.04, "C3": -0.38, "H4": -0.15, "C5": 0.03, "H6": 0.01, "H7": 0.02, "H8": 0.01}, "work_function_eV": {"clean": 4.92, "with_it": 4.49}, "d_band_centre_of_the_bonded_atoms_when_clean_eV": -0.32, "largest_move_of_a_slab_atom_Å": 0.19, "wavenumbers_cm-1": "836i 129 143 176 291 328 405 475 625 762 807 941 993 1013 1134 1335 1347 1411 1428 1589 2908 2958 2972 3005", "structure_Å": "C1 0.00 0.00 0.68; H2 0.13 0.76 1.47; C3 0.41 -1.33 0.85; H4 -0.93 -2.13 0.65; C5 1.00 -1.84 2.15; H6 1.53 -1.03 2.67; H7 0.19 -2.20 2.81; H8 1.69 -2.68 1.99; Si(s) -1.10 0.41 -0.82; Mo(s) 1.67 -0.42 -0.88; Mo(s) -0.11 -2.50 -0.91"}}, "run_times": ["a search for a fragment's poses with the learned potential PET-MAD (62 atoms): 311 s on 16 vCPUs (AMD EPYC).", "a search for a step's saddles with the learned potential PET-MAD (62 atoms): 686 s on 16 vCPUs (Intel Xeon).", "rev-vdW-DF2 search for a saddle and its ends in our DFT code, with the learned potential PET-MAD choosing the steps, 2 runs (62 atoms): 230 to 579 s each on 16 vCPUs (AMD EPYC, Intel Xeon).", "rev-vdW-DF2 relaxation of a slab in our DFT code (54 atoms): 20 s on 16 vCPUs (AMD EPYC).", "rev-vdW-DF2 single point on a slab in our DFT code, with a search for lower electronic states, 3 runs (54 to 62 atoms): 17 to 448 s each on 16 vCPUs (AMD EPYC, Intel Xeon).", "r²SCAN+rVV10 single point on a slab in our DFT code, with a search for lower electronic states, 2 runs (54 to 62 atoms): 51 to 123 s each on 16 vCPUs (AMD EPYC, Intel Xeon).", "optB88-vdW single point on a slab in our DFT code, with a search for lower electronic states, 2 runs (54 to 62 atoms): 40 to 41 s each on 16 vCPUs (AMD EPYC, Intel Xeon).", "RPBE single point on a slab in our DFT code, with a search for lower electronic states, 2 runs (54 to 62 atoms): 33 to 41 s each on 16 vCPUs (AMD EPYC, Intel Xeon).", "searches for saddles and their ends with a learned potential, and not DFT (62 atoms): 18 s on one shared H100.", "rev-vdW-DF2 force constants of an adsorbate by finite differences in our DFT code, 2 runs (62 atoms): 345 to 417 s each on 16 vCPUs (Intel Xeon)."]}